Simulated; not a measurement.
{"series": "Capture at the (+2/+1) level of interstitial Au, in several hosts", "what_changes": "the host", "about": "These values are gathered from the members' own records, and the series may have further members that aren't given here. A pair of members is compared in the methods that have both. The methods disagree on it if two put it in opposite orders, each by more than any stated margin, and it's otherwise too close to tell if one is within that margin. Signs are counted likewise. A percentage is null where the mean size is within the margin. Agreement between methods doesn't show that they're right.", "quantities": [{"quantity": "the level above the valence band, in eV", "methods_and_checks": ["DFT, in supercells of 120 to 224 sites, with the screened hybrid HSE06, r²SCAN with 1/ε∞ of exact exchange (DD-r²SCAN), the middle-range hybrid HISS and plain r²SCAN. Each has its own band edges and its own curves, along the line between the two charges' minima. A small v is a vacancy. HSE06's levels passed their lab check, missing 55 measured ones, mostly in Si, Ge and GaN, by 0.13 eV on average (10% of the gap), while HISS's and r²SCAN's failed it. HSE06's differences within a host missed by 0.14 eV, nearly their own mean size, its only three in oxides were about 0.4 eV too shallow, and no gate oxide or silicon nitride was checked."], "members": [{"member": "Au_i in 4H-SiC", "note": "Its own record has further notes. In Au_i(+2) the added Au has taken a site of Si, and the atom between the sites is the Si that it ousted. In Au_i(+1) the added Au has taken a site of Si, and the atom between the sites is the Si that it ousted."}, {"member": "Au_i in monoclinic HfO₂", "note": "+2 is never the stable charge. Its own record has further notes.", "HSE06": 2.1, "DD-r²SCAN": 2.59, "HISS": 2.74, "r²SCAN": 1.4}, {"member": "Au_i in α-quartz SiO₂", "note": "Its own record has further notes. It's outside the gap in r²SCAN.", "HSE06": 0.68, "DD-r²SCAN": 2.19, "HISS": 1.31, "r²SCAN": -0.04}]}, {"quantity": "the mean of the two charges' relaxation energies, in eV", "methods_and_checks": ["DFT, in supercells of 120 to 224 sites, with the screened hybrid HSE06, r²SCAN with 1/ε∞ of exact exchange (DD-r²SCAN), the middle-range hybrid HISS and plain r²SCAN. Each has its own band edges and its own curves, along the line between the two charges' minima. A small v is a vacancy. These missed their lab check: 20 in HSE06, mostly in GaN, were too large by 0.17 eV on average (53% of their mean), as an offset and not a factor, though changes within a host were good to 28%."], "members": [{"member": "Au_i in 4H-SiC", "note": "Its own record has further notes. In Au_i(+2) the added Au has taken a site of Si, and the atom between the sites is the Si that it ousted. In Au_i(+1) the added Au has taken a site of Si, and the atom between the sites is the Si that it ousted."}, {"member": "Au_i in monoclinic HfO₂", "note": "+2 is never the stable charge. Its own record has further notes.", "HSE06": 1.75, "DD-r²SCAN": 1.82, "HISS": 1.92, "r²SCAN": 1.6}, {"member": "Au_i in α-quartz SiO₂", "note": "Its own record has further notes. r²SCAN's rests on an extended curve.", "HSE06": 1.1, "DD-r²SCAN": 1.21, "HISS": 1.2, "r²SCAN": 0.95}]}, {"quantity": "the classical barrier to capturing a hole, in eV, where the level is in the gap and the curves give one under 2.5", "methods_and_checks": ["DFT, in supercells of 120 to 224 sites, with the screened hybrid HSE06, r²SCAN with 1/ε∞ of exact exchange (DD-r²SCAN), the middle-range hybrid HISS and plain r²SCAN. Each has its own band edges and its own curves, along the line between the two charges' minima. A small v is a vacancy. These missed their lab check: half of 16 in HSE06 were 0.12 to 2.3 eV where the measured activation energy is under 0.09, so a high one doesn't show that the real capture is slow."], "members": [{"member": "Au_i in 4H-SiC", "note": "Its own record has further notes. In Au_i(+2) the added Au has taken a site of Si, and the atom between the sites is the Si that it ousted. In Au_i(+1) the added Au has taken a site of Si, and the atom between the sites is the Si that it ousted. HSE06's and DD-r²SCAN's rest on an extended curve."}, {"member": "Au_i in monoclinic HfO₂", "note": "+2 is never the stable charge. Its own record has further notes.", "HSE06": 0.07}, {"member": "Au_i in α-quartz SiO₂", "note": "Its own record has further notes.", "HSE06": 0.03}]}]}